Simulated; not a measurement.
{"material": "amorphous Si₄₄H₃₃N₂₃ at 2.417 g/cm³", "nominal_atomic_percent": {"H": 33.0, "N": 23.0, "Si": 44.0}, "how_its_cells_were_made": "Learned potentials (NEPs) cooled 6 melts of about 130 atoms (starting temperature 2900 to 3300 K) at 7.3 to 110 K/ps, at the stated density. Of several coolings of each, the amorphous one of lowest energy was annealed by the learned potential PET-MAD. The amorphous ones were 5 from NEP89 and 1 from the NEP fitted to PBEsol. VASP, in r²SCAN+rVV10 without spin, then relaxed each glass's atoms at 0 K. Springs hindered gas molecules from forming while it was hot. The density is an input. So fast a quench leaves far more dangling bonds than a real film has, and the composition may really crystallise or unmix.", "cells": 6, "density": {"method": "It's an input.", "g_per_cm3": 2.42}, "pressure": {"method": "The static pressure at that density, in r²SCAN+rVV10 by our DFT code.", "known_error": "It was within 1.5 GPa of VASP's in 19 films. It depends on the quench, and isn't a prediction of a deposited film's stress.", "gpa": 5.3}, "thermal_conductivity": {"method": "Calculated by the harmonic theory of Allen and Feldman, in r²SCAN+rVV10 without spin, by our plane-wave PAW DFT code. That relaxed each cell's atoms again at its volume, to 0.003 eV/Å, and found its force constants by perturbation theory, at 500 eV and the k-point (¼, ¼, ¼). They were interpolated to 4×4×4 wavevectors, with the long-ranged forces of the Born charges. Those forces are left out in cells 3 and 4, and the levels there are smeared by 0.05 eV. A mode's diffusivity sums its couplings to the others by the heat flux, and we gave that sum's delta function a Gaussian's standard deviation of 1.4 to 1.5 meV, which is four spacings of the lower half of the modes. The modes have Bose–Einstein statistics, and the structure is frozen at every temperature. Anharmonicity, the long free paths of sound waves, any electrons' heat and a film's interfaces are left out.", "known_error": "It failed its check, and can read far too low. For 17 films of silicon nitride, silicon and carbon at room temperature, it gave a median 0.7 of the measured value, and 0.4 to 1.0 for eight in ten. It told them apart no better than one constant does. Hydrogenated silicon came out at a third of the measured value, and a bulk diamond-like carbon at under a tenth. Three carbon films read 0.8 to 1.5 at room temperature, and 0.4 to 0.9 at 100 K.", "numerical_tests": "In tests on ten networks' cells, more k-points moved the value at 300 K by 1% or less, and the Born charges' forces by up to 3%. Twice the atoms raised silicon's by 11%. VASP's force constants, with our own sum, agreed within about 1% in one cell.", "cautions": ["Some of these results are doubtful; see the notes after them."], "at_300_k_w_per_m_k": 0.77, "its_standard_error_over_the_cells": 0.01, "by_cell_at_300_k_w_per_m_k": {"1": 0.8, "2": 0.776, "3": 0.735, "4": 0.771, "5": 0.729, "6": 0.811}, "thermal_diffusivity_at_300_k_mm2_per_s": 0.384, "by_temperature_w_per_m_k": {"100 K": 0.381, "150 K": 0.534, "200 K": 0.639, "250 K": 0.715, "300 K": 0.77, "400 K": 0.843, "500 K": 0.887, "600 K": 0.915}, "notes_on_the_results": {"cautions": ["In cells 1, 2, 3, 4 and 5, halving or doubling the Gaussian changes the value at 100 K by 10 to 12%.", "Cell 3: Its response to a field was very uneven, or off by over 10% by the program's estimate, so it was run again without the field.", "Cell 4: Its response to a field was very uneven, or off by over 10% by the program's estimate, so it was run again without the field."]}}, "minimum_thermal_conductivity": {"method": "Cahill and Pohl's formula, for comparison, with the speeds of sound from Voigt's averages of VASP's r²SCAN+rVV10 elastic constants. For those a learned potential proposed how the ions follow a strain.", "known_error": "For 17 films, the value at 300 K was a median 0.75 of the measured one, and 0.55 to 1.5 for eight in ten. It told them apart no better than one constant does.", "longitudinal_and_transverse_speeds_km_per_s": [7.95, 4.44], "at_300_k_w_per_m_k": 1.4, "at_high_temperature_w_per_m_k": 1.9}, "thermodynamics": {"method": "Our harmonic sums over the same r²SCAN+rVV10 modes of our DFT code, at constant volume.", "known_error": "They weren't checked against measurements. They leave out anharmonicity, expansion, the glass transition and the configurational entropy.", "heat_capacity_j_per_g_k": {"100 K": 0.252, "150 K": 0.423, "200 K": 0.579, "250 K": 0.715, "300 K": 0.829, "400 K": 1.0, "500 K": 1.12, "600 K": 1.21}, "vibrational_entropy_at_300_k_j_per_k_and_mole_of_atoms": 11.1, "zero_point_energy_mev_per_atom": 137.0}, "vibrations": {"method": "Our sums over the same harmonic r²SCAN+rVV10 modes and Allen–Feldman diffusivities of our DFT code, with the cells pooled. A participation ratio is 1 where all atoms share a mode's energy equally.", "known_error": "They weren't checked against measurements. In four cells of various glasses, VASP's wavenumbers agreed within about 5 cm⁻¹ (root mean square). So small a cell describes the lowest band poorly, and overstates a localised mode's participation ratio.", "columns": ["per cent of the modes", "their mean diffusivity in mm²/s", "per cent of the conductivity at 300 K", "their mean participation ratio at Γ", "per cent of the infrared intensity at Γ, by the Born charges of cells 1, 2, 5 and 6"], "by_wavenumber_per_cm": {"0 to 200": [13.0, 0.742, 46.0, 0.3, 0.9], "200 to 400": [20.4, 0.412, 35.2, 0.34, 3.4], "400 to 600": [18.3, 0.208, 12.2, 0.26, 8.5], "600 to 800": [14.5, 0.113, 3.5, 0.15, 22.7], "800 to 1000": [17.2, 0.133, 2.9, 0.17, 41.1], "1000 to 1200": [5.3, 0.061, 0.3, 0.08, 6.5], "1200 to 1400": [0.3, 0.0, 0.0, 0.01, 0.1], "1400 to 1600": [0.1, 0.002, 0.0, 0.01, 0.5], "1600 to 1800": [0.2, 0.027, 0.0, 0.01, 2.2], "1800 to 2000": [0.3, 0.015, 0.0, 0.01, 2.4], "2000 to 2200": [3.5, 0.003, 0.0, 0.01, 6.1], "2200 to 2400": [6.2, 0.004, 0.0, 0.01, 4.6], "2400 to 2600": [0.3, 0.0, 0.0, 0.01, 0.1], "3200 to 3400": [0.1, 0.0, 0.0, 0.01, 0.2], "3400 to 3600": [0.4, 0.0, 0.0, 0.01, 0.3]}}, "dielectric_response": {"method": "Perturbation theory in r²SCAN+rVV10 by our DFT code, on a shifted 2×2×2 mesh, with the ions' part from the harmonic modes at Γ. One soft mode can dominate that part in a cell, so these are medians over cells 1, 2, 5 and 6.", "known_error": "These weren't checked against measurements, and defect levels in a quenched cell's gap can inflate them. In 16 cells the electronic constant was a median 7% above that of a method in VASP, and the static one 11%.", "electronic_dielectric_constant": 8.05, "static_dielectric_constant": 11.9, "mean_born_charges_e": {"H": -0.53, "N": -2.86, "Si": 1.88}}, "run_times": ["r²SCAN+rVV10 relaxation, perturbation theory with a field and Allen–Feldman sums in our DFT code, 6 runs (128 to 132 atoms): 807 to 1,005 s each on 16 vCPUs (AMD EPYC).", "r²SCAN+rVV10 relaxation, perturbation theory and Allen–Feldman sums in our DFT code, 2 runs (129 to 132 atoms): 789 to 912 s each on 16 vCPUs (AMD EPYC)."]}